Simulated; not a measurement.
{"material": "amorphous Si₀.₈Sr₀.₂O₁.₈ on GaN", "family": "amorphous insulators on GaN and silicon carbide", "design": {"channel": "GaN", "host": "Si", "guest": "Sr", "share": 0.2, "nitrogen": 0}, "what": "one cell of amorphous Si₀.₈Sr₀.₂O₁.₈", "formula": "Sr8O72Si32", "method": "Quenched from the melt with the learned potential PET-MAD, which also gave the vibrations, and relaxed with its cell in r²SCAN (our DFT code). The gap with vibrations is from one snapshot, so its difference from the gap at rest is noisy. A gap is at Γ. It passes over one filled level for every 20 anions, and up to as many empty ones that are spread over fewer than ten atoms. The optical permittivity is from r²SCAN in VASP.", "check_against_measurements": {"summary": "Barriers for holes were compared with 18 photoemission values from three groups, mostly of simple oxides on GaN. A change of insulator within one group's values was 0.63 eV off, against 1.03 eV for predicting no change, but among the metal oxides alone it was hardly better than predicting no change. Barriers for electrons failed the same check (1.6 eV off, no better than no change), and oxynitrides, the interface's own dipole and the other properties are unchecked.", "properties": {"barrier for holes": {"bar": "missed, with an error in a change of 0.63 eV, where 0.5 was allowed and predicting no change gives 1.03", "least_change_taken_as_resolved": "0.65 eV"}}, "failed": {"barrier for electrons": "an error in a change of 1.63 eV, against a bar of 0.50 and 1.60 for predicting no change"}}, "known_limit": "Against 12 measured cases on GaN and SiC, ten of this method's conduction edges were within about 0.8 eV, as often high as low. MgO's was about 3 eV too low, and that of an oxide of Al and Ti 1.5 eV too high. So a change in the barrier for electrons between insulators was no better than predicting none.", "caveats": ["By our own rule, a cell is partly crystallised if its cations' strongest Bragg peak is over half a perfect crystal's. Glassy ones have 0.15 to 0.4 of it, and some lie between.", "The hybrid's gaps of these glasses can miss those of real films by about 2 eV either way. Silica's is 9.9 eV against a measured 8.9 (Afanas'ev and Stesmans, 2000), and MgO's barriers on GaN are 2.3 eV for holes and 0.1 for electrons, against a measured 1.2 and 2.8 (Supardan and colleagues, 2019)."], "quench_ps": 13.8, "partly_crystallised": false, "density_g_cm3": 2.631, "optical_permittivity_zz": 2.279, "gap_ev": {"r2scan": 4.471, "hse06": 5.545, "dielectric_dependent_pbe0": 8.149, "dielectric_dependent_pbe0_with_vibrations": 8.033}, "cations": {"Si": {"anions_around": 4.0, "median_bond_angstrom": 1.625}, "Sr": {"anions_around": 6.0, "median_bond_angstrom": 2.595}}, "largest_force_left_ev_angstrom": 0.029, "structure_from_learned_potential": {"lattice_angstrom": [[12.037, 0.0, 0.0], [0.0, 12.037, 0.0], [0.0, 0.0, 12.037]], "sites_fractional": [["O", 0.3159, 0.4906, 0.8536], ["O", 0.7022, 0.4694, 0.3681], ["O", 0.1588, 0.1891, 0.8378], ["Si", 0.3159, 0.316, 0.1204], ["Si", 0.381, 0.7584, 0.9222], ["O", 0.0874, 0.3801, 0.9186], ["O", 0.7552, 0.112, 0.1181], ["Si", 0.4573, 0.4447, 0.0902], ["Si", 0.6331, 0.605, 0.1639], ["O", 0.0209, 0.0683, 0.5059], ["Si", 0.1367, 0.2615, 0.9476], ["O", 0.4534, 0.309, 0.1149], ["O", 0.0056, 0.5508, 0.0178], ["Si", 0.8034, 0.3787, 0.3624], ["Si", 0.5931, 0.1411, 0.6176], ["Si", 0.7961, 0.2886, 0.6012], ["Sr", 0.4554, 0.6806, 0.6345], ["O", 0.3136, 0.7671, 0.4877], ["Si", 0.2922, 0.2477, 0.3626], ["O", 0.8068, 0.4069, 0.6648], ["O", 0.401, 0.1687, 0.3711], ["O", 0.5054, 0.4871, 0.7427], ["Sr", 0.3929, 0.3564, 0.6164], ["Si", 0.1955, 0.7386, 0.097], ["O", 0.9089, 0.2161, 0.6206], ["O", 0.5444, 0.0572, 0.0179], ["O", 0.2084, 0.4022, 0.684], ["Si", 0.8033, 0.7117, 0.579], ["O", 0.6447, 0.657, 0.2883], ["O", 0.3039, 0.3581, 0.432], ["O", 0.9408, 0.6658, 0.1955], ["O", 0.0171, 0.0617, 0.7254], ["O", 0.9973, 0.518, 0.6165], ["O", 0.5643, 0.0377, 0.297], ["O", 0.4582, 0.6603, 0.8706], ["Sr", 0.3252, 0.5966, 0.3498], ["Si", 0.6607, 0.0525, 0.3906], ["O", 0.8027, 0.8958, 0.1711], ["O", 0.8393, 0.0036, 0.6095], ["O", 0.6916, 0.2289, 0.6612], ["O", 0.9469, 0.1531, 0.2137], ["Si", 0.1543, 0.0876, 0.5032], ["O", 0.7253, 0.8132, 0.6316], ["O", 0.6285, 0.0135, 0.6552], ["O", 0.7014, 0.5734, 0.8871], ["O", 0.7444, 0.9916, 0.964], ["Sr", 0.0964, 0.3864, 0.5109], ["Si", 0.2588, 0.9909, 0.1361], ["O", 0.9104, 0.755, 0.5154], ["O", 0.851, 0.7041, 0.9953], ["Sr", 0.6739, 0.388, 0.8376], ["O", 0.1853, 0.1506, 0.6204], ["O", 0.5169, 0.5749, 0.4577], ["O", 0.2857, 0.7077, 0.999], ["O", 0.6324, 0.6993, 0.0665], ["Si", 0.8139, 0.1705, 0.231], ["Si", 0.1454, 0.1006, 0.7411], ["O", 0.1499, 0.5511, 0.4159], ["Si", 0.9632, 0.6749, 0.0653], ["O", 0.6782, 0.2147, 0.9302], ["O", 0.3228, 0.0288, 0.0232], ["Si", 0.2267, 0.5158, 0.751], ["O", 0.696, 0.9381, 0.4564], ["O", 0.2311, 0.8623, 0.1388], ["O", 0.9495, 0.0114, 0.0507], ["O", 0.3221, 0.4543, 0.1174], ["O", 0.721, 0.6566, 0.4841], ["O", 0.9276, 0.4202, 0.3634], ["O", 0.2034, 0.6528, 0.1956], ["O", 0.0716, 0.7529, 0.04], ["Si", 0.0244, 0.1044, 0.113], ["Si", 0.445, 0.5255, 0.8545], ["Si", 0.6387, 0.5822, 0.4069], ["Si", 0.7353, 0.6309, 0.9974], ["O", 0.7742, 0.0942, 0.3334], ["O", 0.7389, 0.54, 0.1089], ["Si", 0.8924, 0.5125, 0.6934], ["Sr", 0.0593, 0.515, 0.2452], ["O", 0.7789, 0.3004, 0.4709], ["Si", 0.4331, 0.0447, 0.3299], ["O", 0.2139, 0.968, 0.4936], ["Si", 0.4403, 0.9896, 0.9676], ["O", 0.2596, 0.2708, 0.2321], ["O", 0.3809, 0.918, 0.632], ["O", 0.9178, 0.4871, 0.825], ["Si", 0.8205, 0.9793, 0.0755], ["Sr", 0.1099, 0.6802, 0.5543], ["O", 0.4209, 0.9532, 0.4266], ["Si", 0.7219, 0.9405, 0.5919], ["O", 0.276, 0.6087, 0.6681], ["O", 0.2179, 0.9911, 0.763], ["O", 0.1435, 0.059, 0.1544], ["O", 0.3303, 0.8145, 0.8096], ["O", 0.3477, 0.0167, 0.2326], ["O", 0.8184, 0.6245, 0.6796], ["O", 0.5211, 0.527, 0.1744], ["Si", 0.3296, 0.8965, 0.5067], ["O", 0.0459, 0.2048, 0.0279], ["O", 0.4511, 0.8555, 0.9855], ["O", 0.7796, 0.297, 0.2529], ["Si", 0.6697, 0.1036, 0.9933], ["Si", 0.0324, 0.4998, 0.8953], ["Si", 0.3405, 0.9385, 0.7585], ["O", 0.1839, 0.1752, 0.4067], ["O", 0.4991, 0.4642, 0.9646], ["O", 0.4772, 0.1865, 0.6526], ["Sr", 0.8281, 0.774, 0.3187], ["O", 0.1188, 0.5686, 0.8191], ["O", 0.6134, 0.1375, 0.482], ["O", 0.2537, 0.2686, 0.0135], ["O", 0.4267, 0.0092, 0.8339], ["Si", 0.9429, 0.0853, 0.6155]]}, "structure_after_r2scan": {"lattice_angstrom": [[11.795, 0.041, 0.041], [0.041, 12.226, -0.247], [0.041, -0.247, 12.046]], "sites_fractional": [["O", 0.3136, 0.486, 0.8489], ["O", 0.6995, 0.4718, 0.3694], ["O", 0.1839, 0.2013, 0.8339], ["Si", 0.3184, 0.3159, 0.1298], ["Si", 0.3814, 0.7614, 0.9117], ["O", 0.0739, 0.3744, 0.9257], ["O", 0.7528, 0.1086, 0.1207], ["Si", 0.4536, 0.4491, 0.0946], ["Si", 0.6327, 0.6058, 0.1661], ["O", 0.0225, 0.0726, 0.5108], ["Si", 0.1358, 0.2607, 0.9467], ["O", 0.4573, 0.3149, 0.1084], ["O", 0.9965, 0.5505, 0.0229], ["Si", 0.8004, 0.3798, 0.3625], ["Si", 0.5915, 0.1404, 0.6194], ["Si", 0.7892, 0.2951, 0.6008], ["Sr", 0.4459, 0.6743, 0.6318], ["O", 0.3075, 0.7635, 0.4886], ["Si", 0.2995, 0.2358, 0.3708], ["O", 0.7983, 0.4141, 0.6643], ["O", 0.4061, 0.1522, 0.3798], ["O", 0.5095, 0.4734, 0.7465], ["Sr", 0.3824, 0.3407, 0.6359], ["Si", 0.1917, 0.7446, 0.091], ["O", 0.9019, 0.2213, 0.6222], ["O", 0.5445, 0.0589, 0.0179], ["O", 0.1932, 0.4006, 0.6852], ["Si", 0.8047, 0.7143, 0.5835], ["O", 0.6522, 0.658, 0.2906], ["O", 0.3074, 0.3416, 0.4485], ["O", 0.9355, 0.6735, 0.1978], ["O", 0.0249, 0.0838, 0.7306], ["O", 0.9941, 0.5194, 0.6167], ["O", 0.5742, 0.027, 0.2995], ["O", 0.454, 0.6576, 0.8603], ["Sr", 0.3281, 0.6049, 0.3377], ["Si", 0.6712, 0.0511, 0.3922], ["O", 0.7932, 0.8941, 0.1716], ["O", 0.8492, 0.0052, 0.6224], ["O", 0.6826, 0.2382, 0.6616], ["O", 0.9494, 0.1646, 0.2044], ["Si", 0.1584, 0.0861, 0.5017], ["O", 0.7298, 0.8205, 0.6344], ["O", 0.6338, 0.0188, 0.6572], ["O", 0.6918, 0.574, 0.884], ["O", 0.7464, 0.9876, 0.9639], ["Sr", 0.0974, 0.3904, 0.5021], ["Si", 0.2606, 0.9918, 0.1311], ["O", 0.914, 0.753, 0.5183], ["O", 0.8434, 0.7039, 0.996], ["Sr", 0.6787, 0.3837, 0.8462], ["O", 0.1994, 0.1505, 0.617], ["O", 0.5121, 0.5847, 0.4518], ["O", 0.2814, 0.7187, 0.9877], ["O", 0.6237, 0.6969, 0.0715], ["Si", 0.8141, 0.1727, 0.2304], ["Si", 0.1591, 0.1098, 0.7391], ["O", 0.1547, 0.5496, 0.4081], ["Si", 0.9563, 0.6771, 0.0671], ["O", 0.6857, 0.2092, 0.9323], ["O", 0.3209, 0.0223, 0.0147], ["Si", 0.2176, 0.5129, 0.7526], ["O", 0.7126, 0.9421, 0.4584], ["O", 0.2239, 0.8675, 0.1372], ["O", 0.9505, 0.0015, 0.0594], ["O", 0.3179, 0.453, 0.1353], ["O", 0.7193, 0.6586, 0.4903], ["O", 0.9276, 0.4191, 0.3586], ["O", 0.2033, 0.6601, 0.186], ["O", 0.0643, 0.753, 0.0374], ["Si", 0.0257, 0.1029, 0.1063], ["Si", 0.4445, 0.5234, 0.8533], ["Si", 0.6388, 0.5869, 0.4071], ["Si", 0.7271, 0.6311, 0.9955], ["O", 0.7837, 0.0971, 0.3334], ["O", 0.7357, 0.5393, 0.1015], ["Si", 0.8872, 0.5166, 0.6951], ["Sr", 0.0552, 0.5219, 0.2408], ["O", 0.7762, 0.3062, 0.4706], ["Si", 0.4389, 0.0323, 0.327], ["O", 0.2146, 0.9656, 0.4896], ["Si", 0.4445, 0.9872, 0.9621], ["O", 0.2768, 0.2635, 0.2409], ["O", 0.3873, 0.9183, 0.6233], ["O", 0.9108, 0.486, 0.8255], ["Si", 0.8173, 0.9741, 0.0785], ["Sr", 0.109, 0.6773, 0.5528], ["O", 0.4203, 0.9348, 0.4117], ["Si", 0.7308, 0.9447, 0.596], ["O", 0.2658, 0.6042, 0.6725], ["O", 0.2244, 0.9966, 0.7597], ["O", 0.1478, 0.0667, 0.1523], ["O", 0.3365, 0.8171, 0.7981], ["O", 0.3585, 0.0146, 0.2216], ["O", 0.8178, 0.6315, 0.6843], ["O", 0.5188, 0.5302, 0.1814], ["Si", 0.3298, 0.8914, 0.5009], ["O", 0.0442, 0.1851, 0.0066], ["O", 0.4575, 0.8551, 0.9755], ["O", 0.7711, 0.2956, 0.2546], ["Si", 0.6732, 0.1014, 0.9938], ["Si", 0.0246, 0.495, 0.9009], ["Si", 0.3479, 0.9398, 0.7511], ["O", 0.185, 0.1656, 0.402], ["O", 0.4912, 0.4741, 0.9702], ["O", 0.4688, 0.1726, 0.655], ["Sr", 0.8279, 0.7863, 0.3248], ["O", 0.1135, 0.5637, 0.831], ["O", 0.619, 0.1348, 0.4849], ["O", 0.244, 0.2745, 0.0273], ["O", 0.4373, 0.0059, 0.8291], ["Si", 0.9457, 0.0952, 0.6223]]}, "run_times": ["r²SCAN and HSE06 on the channel's crystal in our DFT code (4 atoms): 11 s on 16 vCPUs (Intel Xeon).", "melt, quench and vibrations of the glass with PET-MAD, 6 runs (112 atoms): 2,653 to 2,902 s each on 4 vCPUs (AMD EPYC).", "r²SCAN relaxation of the glass in our DFT code, 6 runs (112 atoms): 242 to 534 s each on 16 vCPUs (AMD EPYC, Intel Xeon).", "levels of the glass in our DFT code, once with HSE06 and twice with dielectric-dependent PBE0, 6 runs (112 atoms): 227 to 497 s each on 16 vCPUs (AMD EPYC, Intel Xeon).", "melt and quench of the insulator on the channel with PET-MAD, 10 runs (289 atoms): 871 to 1,677 s each on 16 vCPUs (AMD EPYC, Intel Xeon).", "r²SCAN relaxation of the stack in our DFT code, 10 runs (379 atoms): 331 to 816 s each on 16 vCPUs (AMD EPYC, Intel Xeon)."]}